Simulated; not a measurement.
{"subject": "A step of wet etching: the Si–O bond of Si(NH₂)₂(OH)–OSiH₃, attacked in water by HF₂⁻ with NH₄⁺, with 3 further water molecules", "context": "The cluster is a free molecule that stands for one site of silicon oxynitride, with no lattice to hold it. The etchant is met in buffered HF. Clusters and etchants are crossed systematically, so this needn't be a workable etch, and one step's rate isn't a film's etch rate.", "cluster_smiles": "N[Si:1](N)(O)[O:2][SiH3]", "etchant_smiles": "[F-:3].F.[NH4+]", "numbered_atoms": "1 is the centre, 2 leaves it, and 3 or an atom like it attacks. Protons on N, O, S and halogens are free to move, so the names are of the starting forms.", "total_charge": 0, "method": {"search": "A learned potential (OrbMol-v2), with a correction for the solvent that we fitted to DFT, searched at random for the complexes, intermediates and saddles, with protons passing directly or by way of the other molecules. It kept only paths on which the named etchant breaks the named bond, though a water may bind the centre too, and which leave the cluster's other bonds whole. So an attack by another of the molecules, on another bond or on a capping group may be faster. Most of that search ran on a quicker network that we taught to copy the potential, which then refined the lowest. All structures are closed shells, so no path by way of radicals, or of the solid's own electrons and holes, was searched.", "structures_and_vibrations": "B3LYP-D4 in PySCF, in a C-PCM continuum of water with SMD's radii (but at least 2 Å for metals), then converged the lowest candidates, followed each saddle downhill to both its ends by relaxations in short steps, and gave the vibrations, by differences of its forces. Its basis is def2-SVP on H to F, and def2-TZVP on heavier atoms without the main groups' f functions, with diffuse functions on N, chalcogens and halogens. Every structure, vibration and energy here is from DFT or beyond. ", "energies": "Final energies are single points by PySCF, in the def2-TZVPD basis with density fitting, in SMD's continuum of water at 25 °C, with SMD18's radii for Br and I and at least 2 Å for each metal. Elements past Kr have def2's scalar-relativistic core potentials, and there is no other relativity, no spin–orbit coupling and no counterpoise correction. The second continuum is C-PCM, with 1.2 times the van der Waals radii (1.32 Å for H, and at least 2.4 Å for metals) and no surface tensions. The values in a vacuum are on the same structures. There most ions with two or more negative charges don't bind their last electrons, which only the basis holds in. CCSD(T) is a composite estimate of its basis limit in a vacuum, with ωB97M-V's solvation energy added: Hartree–Fock in quadruple zeta, MP2's correlation extrapolated from triple and quadruple zeta (both by PySCF), and Psi4's DLPNO-CCSD(T) less its local MP2 in triple zeta, with its normal cut-offs, but for a tight one on pairs and looser ones on triples. The bases are jun-cc-pV(n+d)Z for H, B to F and Al to Cl, cc-pwCVnZ for the d block, and aug-cc-pwCVnZ less its highest diffuse shell for the heavier p block, with core potentials from Cu on. The d block's outer cores and the heavier p block's d shells are correlated, and other cores are frozen. On 14 small reactions of ours, the local approximation was 0.014 eV (0.6% of their mean size) from canonical CCSD(T) on average, and at most 0.04 eV (3%), and bound every complex a little too weakly. ωB97M-V was repeated in def2-QZVPPD, as a check of the basis. Psi4 repeated ωB97M-V as a second code, with PCMSolver's IEF-PCM on the same spheres, in the median of five tilings. It began from PySCF's orbitals in a small basis, and took from PySCF SMD's surface tensions and any core potentials' integrals.", "charges_and_bond_orders": "Charges, Wiberg's bond orders (both in intrinsic atomic orbitals) and frontier levels are ωB97M-V's in SMD. Atoms are numbered by their lines in that point's own structure, and angles are in degrees.", "free_energies": "A free energy adds to each method's energy the zero-point and thermal terms of a rigid rotor and harmonic oscillator, with Grimme's free-rotor entropy for soft modes, at 1 mol/L. Each state is the lowest arrangement that was found for it, with no symmetry number or entropy of conformers, so values are for one bond. Changes of conformer and of hydrogen bonds, the moves of protons away from an intermediate's centre or within the reactants' and products' complexes, and a metal's uptake of water are all taken to be fast.", "barriers_and_rates": "The barrier is the largest rise in free energy along the path, from the separate reactants, their complex, or any intermediate that is reached before that rise's top. B3LYP-D4, with estimated thermal terms, judges which minima off the path are so reached. But where such a minimum seemed deep enough to raise the barrier, and its way in lay within about 30 kJ/mol of that top, ωB97M-V at 25 °C settles it for all methods. Every method's barrier is along the path that is lowest by ωB97M-V, which needn't be its own lowest. Rates are Eyring's, with no tunnelling or recrossing. The continuum is that of pure water at 25 °C at every temperature, which is a rough stand-in for a hot or concentrated bath, and its own entropy is counted in the energy. Bringing molecules together costs a gas's entropy here, so a barrier from the separate reactants probably grows too fast with temperature, by roughly 15 kJ/mol in 100 K, and these rates give no reliable activation energy."}, "known_errors": "These calculations missed their check against measurements, in every method. On 31 measured rates of molecules in water, ωB97M-V's barriers are 13 kJ/mol (17%) off on average, which is over a hundredfold in rate. It orders 49 of 53 clearly different pairs of molecules' rates rightly, but its differences are about as far off as the measured ones are large. Against 19 etch rates of Si, Ge and their compounds, each taken as one site's barrier, it's 27 kJ/mol (30%) off, and orders only 16 of 21 clear pairs rightly, so it doesn't predict selectivities. Its 22 activation energies are 30 kJ/mol (51%) too low on average. No molecule tested an oxidation, fluoride's attack on Si, or any bond of Si or Ge but Si–O, and nothing tested HfO₂, ZrO₂, a low-k film or any III–V compound but AlN. For Si–O bonds, ωB97M-V's barriers are 13 kJ/mol (19%) too high on average for four methylsiloxanes with H₃O⁺ and OH⁻, but 30 (30%) too low against six etch rates of silica. In our own tests, three new searches in place of the one, with an earlier and less thorough way of following them up, moved 102 barriers by 4 kJ/mol (6%) on average, 13 of them by over 10, and by at most 26. Converging and vibrating the structures again in a triple-zeta basis on every atom moved 21 smaller cases' barriers by 1.2 kJ/mol (1.4%) on average, and by at most 4. The forces leave out the grid's response. Adding it, on a finer grid, moved 34 structures' free energies by 0.3 kJ/mol on average (0.4% of a typical barrier), and by at most 3.", "separate_reactants": {"about": "The zero of every level is the cluster alone at 1 mol/L, and the etchant together with its waters at 1 mol/L, each in the continuum. That leaves out the coming together of HF₂⁻ and NH₄⁺ from a dilute bath, whose free energy is +11 kJ/mol by ωB97M-V at 1 mol/L, from three waters round each.", "cluster": {"centre": "Si2", "centre's_charge": 1.85, "centre's_neighbours": [{"atoms": "Si2–O5", "group": "O(Si), which leaves", "length_ang": 1.643, "bond_order": 0.69, "charge": -1.02, "hydrogen_bonds_accepted": 0}, {"atoms": "Si2–N1", "group": "NH₂", "length_ang": 1.702, "bond_order": 0.82, "charge": -1.06, "hydrogen_bonds_accepted": 0, "angle_from_the_leaving_atom": 107}, {"atoms": "Si2–N3", "group": "NH₂", "length_ang": 1.7, "bond_order": 0.83, "charge": -1.06, "hydrogen_bonds_accepted": 0, "angle_from_the_leaving_atom": 117}, {"atoms": "Si2–O4", "group": "OH", "length_ang": 1.658, "bond_order": 0.72, "charge": -0.92, "hydrogen_bonds_accepted": 0, "angle_from_the_leaving_atom": 101}], "highest_filled_eV": -9.888, "lowest_empty_eV": 0.752}, "etchant_with_its_waters": {"molecules": "HF₂⁻ + NH₄⁺ + 3 H₂O", "highest_filled_eV": -11.541}}, "mechanism": "associative: the centre takes a new group, and the bond breaks afterwards", "lowest_path_found": [{"point": "the reactants' complex", "molecules": "Si₂H₉N₂O₂⁺ + 2 F⁻ + NH₄⁺ + 3 H₂O", "free_energy_at_25_C_kJ_per_mol": {"ωB97M-V": 11.1, "PBE0-D3(BJ)": 1.4, "r²SCAN-D4": -1.7, "LC-ωPBE-D3(BJ)": 7.2, "ωB97M-V in C-PCM": 14.3}, "energy_without_thermal_terms_by_ωB97M-V_kJ_per_mol": -58.3, "centre": "Si2", "centre's_charge": 1.89, "centre's_neighbours": [{"atoms": "Si2–O5", "group": "O(Si), which leaves", "length_ang": 1.619, "bond_order": 0.74, "charge": -1.01, "hydrogen_bonds_accepted": 0}, {"atoms": "Si2–N1", "group": "NH₂", "length_ang": 1.682, "bond_order": 0.87, "charge": -1.06, "hydrogen_bonds_accepted": 0, "angle_from_the_leaving_atom": 109}, {"atoms": "Si2–N3", "group": "NH₃", "length_ang": 1.822, "bond_order": 0.55, "charge": -0.83, "hydrogen_bonds_accepted": 0, "angle_from_the_leaving_atom": 103}, {"atoms": "Si2–O4", "group": "OH", "length_ang": 1.605, "bond_order": 0.85, "charge": -0.94, "hydrogen_bonds_accepted": 0, "angle_from_the_leaving_atom": 116}], "imaginary_modes_counted_as_real_per_cm": ["11i"]}, {"point": "saddle 1", "what": "Between the two ends of its descents, Si2–F7 forms.", "unstable_mode_per_cm": "119i", "that_mode_mostly_changes": ["Si2–F7"], "free_energy_at_25_C_kJ_per_mol": {"ωB97M-V": 33.7, "PBE0-D3(BJ)": 30.8, "r²SCAN-D4": 23.4, "LC-ωPBE-D3(BJ)": 34.7, "ωB97M-V in C-PCM": 41.5}, "energy_without_thermal_terms_by_ωB97M-V_kJ_per_mol": -49.2, "centre": "Si2", "centre's_charge": 1.87, "centre's_neighbours": [{"atoms": "Si2–O5", "group": "O(Si), which leaves", "length_ang": 1.638, "bond_order": 0.71, "charge": -1.02, "hydrogen_bonds_accepted": 0}, {"atoms": "Si2–N1", "group": "NH₂", "length_ang": 1.702, "bond_order": 0.83, "charge": -1.02, "hydrogen_bonds_accepted": 1, "angle_from_the_leaving_atom": 103}, {"atoms": "Si2–N3", "group": "NH₃", "length_ang": 1.823, "bond_order": 0.57, "charge": -0.81, "hydrogen_bonds_accepted": 0, "angle_from_the_leaving_atom": 100}, {"atoms": "Si2–O4", "group": "OH", "length_ang": 1.639, "bond_order": 0.77, "charge": -0.91, "hydrogen_bonds_accepted": 0, "angle_from_the_leaving_atom": 104}, {"atoms": "Si2–F7", "group": "F", "length_ang": 2.449, "bond_order": 0.14, "charge": -0.71, "hydrogen_bonds_accepted": 2, "angle_from_the_leaving_atom": 178}]}, {"point": "intermediate 1", "what": "an adduct", "molecules": "Si₂H₉N₂O₂F + F⁻ + NH₄⁺ + 3 H₂O", "free_energy_at_25_C_kJ_per_mol": {"ωB97M-V": -32.4, "PBE0-D3(BJ)": -28.7, "r²SCAN-D4": -40.0, "LC-ωPBE-D3(BJ)": -28.4, "ωB97M-V in C-PCM": -25.3}, "energy_without_thermal_terms_by_ωB97M-V_kJ_per_mol": -116.6, "centre": "Si2", "centre's_charge": 1.85, "centre's_neighbours": [{"atoms": "Si2–O5", "group": "O(Si), which leaves", "length_ang": 1.675, "bond_order": 0.66, "charge": -1.03, "hydrogen_bonds_accepted": 0}, {"atoms": "Si2–N1", "group": "NH₃", "length_ang": 1.99, "bond_order": 0.42, "charge": -0.78, "hydrogen_bonds_accepted": 0, "angle_from_the_leaving_atom": 86}, {"atoms": "Si2–N3", "group": "NH₂", "length_ang": 1.74, "bond_order": 0.75, "charge": -1.02, "hydrogen_bonds_accepted": 1, "angle_from_the_leaving_atom": 122}, {"atoms": "Si2–O4", "group": "OH", "length_ang": 1.658, "bond_order": 0.74, "charge": -0.93, "hydrogen_bonds_accepted": 0, "angle_from_the_leaving_atom": 117}, {"atoms": "Si2–F7", "group": "F", "length_ang": 1.717, "bond_order": 0.49, "charge": -0.64, "hydrogen_bonds_accepted": 0, "angle_from_the_leaving_atom": 92}]}, {"point": "saddle 2", "what": "Between the two ends of its descents, H16 moves from O12 to N3.", "unstable_mode_per_cm": "1011i", "that_mode_mostly_changes": ["N3–H16", "O12–H16"], "free_energy_at_25_C_kJ_per_mol": {"ωB97M-V": 9.8, "PBE0-D3(BJ)": 2.1, "r²SCAN-D4": -10.0, "LC-ωPBE-D3(BJ)": 5.5, "ωB97M-V in C-PCM": 14.4}, "energy_without_thermal_terms_by_ωB97M-V_kJ_per_mol": -57.8, "centre": "Si2", "centre's_charge": 1.89, "centre's_neighbours": [{"atoms": "Si2–O5", "group": "O(Si), which leaves", "length_ang": 1.65, "bond_order": 0.68, "charge": -1.02, "hydrogen_bonds_accepted": 0}, {"atoms": "Si2–N1", "group": "NH₃", "length_ang": 1.999, "bond_order": 0.42, "charge": -0.76, "hydrogen_bonds_accepted": 0, "angle_from_the_leaving_atom": 88}, {"atoms": "Si2–N3", "group": "NH₂", "length_ang": 1.833, "bond_order": 0.59, "charge": -0.9, "hydrogen_bonds_accepted": 1, "angle_from_the_leaving_atom": 93}, {"atoms": "Si2–O4", "group": "OH", "length_ang": 1.649, "bond_order": 0.75, "charge": -0.94, "hydrogen_bonds_accepted": 1, "angle_from_the_leaving_atom": 123}, {"atoms": "Si2–F7", "group": "F", "length_ang": 1.651, "bond_order": 0.58, "charge": -0.61, "hydrogen_bonds_accepted": 0, "angle_from_the_leaving_atom": 115}], "other_changing_bonds": [{"atoms": "N3–H16", "length_ang": 1.309, "bond_order": 0.42}, {"atoms": "O12–H16", "length_ang": 1.209, "bond_order": 0.44}]}, {"point": "intermediate 2", "what": "an adduct", "molecules": "Si₂H₁₀N₂O₂F⁺ + F⁻ + NH₃ + 3 H₂O", "free_energy_at_25_C_kJ_per_mol": {"ωB97M-V": -29.8, "PBE0-D3(BJ)": -30.3, "r²SCAN-D4": -40.4, "LC-ωPBE-D3(BJ)": -30.9, "ωB97M-V in C-PCM": -17.7}, "energy_without_thermal_terms_by_ωB97M-V_kJ_per_mol": -101.6, "centre": "Si2", "centre's_charge": 1.9, "centre's_neighbours": [{"atoms": "Si2–O5", "group": "O(Si), which leaves", "length_ang": 1.633, "bond_order": 0.7, "charge": -1.02, "hydrogen_bonds_accepted": 0}, {"atoms": "Si2–N1", "group": "NH₃", "length_ang": 1.939, "bond_order": 0.46, "charge": -0.76, "hydrogen_bonds_accepted": 0, "angle_from_the_leaving_atom": 90}, {"atoms": "Si2–N3", "group": "NH₃", "length_ang": 1.929, "bond_order": 0.48, "charge": -0.77, "hydrogen_bonds_accepted": 0, "angle_from_the_leaving_atom": 93}, {"atoms": "Si2–O4", "group": "OH", "length_ang": 1.628, "bond_order": 0.79, "charge": -0.94, "hydrogen_bonds_accepted": 1, "angle_from_the_leaving_atom": 123}, {"atoms": "Si2–F8", "group": "F", "length_ang": 1.646, "bond_order": 0.57, "charge": -0.59, "hydrogen_bonds_accepted": 1, "angle_from_the_leaving_atom": 116}], "imaginary_modes_counted_as_real_per_cm": ["9i"]}, {"point": "saddle 3", "what": "Between the two ends of its descents, Si2–F7 forms.", "unstable_mode_per_cm": "94i", "that_mode_mostly_changes": ["Si2–F7"], "free_energy_at_25_C_kJ_per_mol": {"ωB97M-V": -13.0, "PBE0-D3(BJ)": -5.0, "r²SCAN-D4": -19.5, "LC-ωPBE-D3(BJ)": -10.3, "ωB97M-V in C-PCM": 1.2}, "energy_without_thermal_terms_by_ωB97M-V_kJ_per_mol": -83.1, "centre": "Si2", "centre's_charge": 1.87, "centre's_neighbours": [{"atoms": "Si2–O5", "group": "O(Si), which leaves", "length_ang": 1.663, "bond_order": 0.66, "charge": -1.03, "hydrogen_bonds_accepted": 0}, {"atoms": "Si2–N1", "group": "NH₃", "length_ang": 1.911, "bond_order": 0.49, "charge": -0.76, "hydrogen_bonds_accepted": 0, "angle_from_the_leaving_atom": 97}, {"atoms": "Si2–N3", "group": "NH₃", "length_ang": 1.923, "bond_order": 0.48, "charge": -0.75, "hydrogen_bonds_accepted": 0, "angle_from_the_leaving_atom": 96}, {"atoms": "Si2–O4", "group": "OH", "length_ang": 1.653, "bond_order": 0.74, "charge": -0.95, "hydrogen_bonds_accepted": 0, "angle_from_the_leaving_atom": 108}, {"atoms": "Si2–F7", "group": "F", "length_ang": 2.579, "bond_order": 0.11, "charge": -0.65, "hydrogen_bonds_accepted": 3, "angle_from_the_leaving_atom": 170}, {"atoms": "Si2–F8", "group": "F", "length_ang": 1.661, "bond_order": 0.55, "charge": -0.61, "hydrogen_bonds_accepted": 0, "angle_from_the_leaving_atom": 100}]}, {"point": "intermediate 3", "what": "an adduct", "molecules": "Si₂H₁₀N₂O₂F₂ + NH₃ + 3 H₂O", "free_energy_at_25_C_kJ_per_mol": {"ωB97M-V": -72.4, "PBE0-D3(BJ)": -60.6, "r²SCAN-D4": -76.8, "LC-ωPBE-D3(BJ)": -68.1, "ωB97M-V in C-PCM": -64.1}, "energy_without_thermal_terms_by_ωB97M-V_kJ_per_mol": -152.9, "centre": "Si2", "centre's_charge": 1.87, "centre's_neighbours": [{"atoms": "Si2–O5", "group": "O(Si), which leaves", "length_ang": 1.744, "bond_order": 0.55, "charge": -1.02, "hydrogen_bonds_accepted": 1}, {"atoms": "Si2–N1", "group": "NH₃", "length_ang": 1.942, "bond_order": 0.45, "charge": -0.75, "hydrogen_bonds_accepted": 0, "angle_from_the_leaving_atom": 91}, {"atoms": "Si2–N3", "group": "NH₃", "length_ang": 1.946, "bond_order": 0.45, "charge": -0.75, "hydrogen_bonds_accepted": 0, "angle_from_the_leaving_atom": 91}, {"atoms": "Si2–O4", "group": "OH", "length_ang": 1.722, "bond_order": 0.6, "charge": -0.89, "hydrogen_bonds_accepted": 2, "angle_from_the_leaving_atom": 91}, {"atoms": "Si2–F7", "group": "F", "length_ang": 1.709, "bond_order": 0.5, "charge": -0.65, "hydrogen_bonds_accepted": 0, "angle_from_the_leaving_atom": 177}, {"atoms": "Si2–F8", "group": "F", "length_ang": 1.725, "bond_order": 0.48, "charge": -0.64, "hydrogen_bonds_accepted": 0, "angle_from_the_leaving_atom": 89}]}, {"point": "saddle 4", "what": "Between the two ends of its descents, Si2–O5 breaks.", "unstable_mode_per_cm": "82i", "that_mode_mostly_changes": ["Si2–O5"], "free_energy_at_25_C_kJ_per_mol": {"ωB97M-V": 16.7, "PBE0-D3(BJ)": 20.4, "r²SCAN-D4": 0.9, "LC-ωPBE-D3(BJ)": 24.5, "ωB97M-V in C-PCM": 24.1}, "energy_without_thermal_terms_by_ωB97M-V_kJ_per_mol": -67.9, "centre": "Si2", "centre's_charge": 1.93, "centre's_neighbours": [{"atoms": "Si2–O5", "group": "O(Si), which leaves", "length_ang": 2.809, "bond_order": 0.09, "charge": -1.06, "hydrogen_bonds_accepted": 2}, {"atoms": "Si2–N1", "group": "NH₃", "length_ang": 1.899, "bond_order": 0.5, "charge": -0.77, "hydrogen_bonds_accepted": 0, "angle_from_the_leaving_atom": 96}, {"atoms": "Si2–N3", "group": "NH₃", "length_ang": 1.913, "bond_order": 0.49, "charge": -0.75, "hydrogen_bonds_accepted": 0, "angle_from_the_leaving_atom": 76}, {"atoms": "Si2–O4", "group": "OH", "length_ang": 1.638, "bond_order": 0.77, "charge": -0.92, "hydrogen_bonds_accepted": 1, "angle_from_the_leaving_atom": 78}, {"atoms": "Si2–F7", "group": "F", "length_ang": 1.649, "bond_order": 0.57, "charge": -0.6, "hydrogen_bonds_accepted": 0, "angle_from_the_leaving_atom": 72}, {"atoms": "Si2–F8", "group": "F", "length_ang": 1.636, "bond_order": 0.58, "charge": -0.61, "hydrogen_bonds_accepted": 0, "angle_from_the_leaving_atom": 168}]}, {"point": "the products' complex", "molecules": "SiH₆N₂OF₂ + SiH₃O⁻ + NH₄⁺ + 3 H₂O", "free_energy_at_25_C_kJ_per_mol": {"ωB97M-V": 5.3, "PBE0-D3(BJ)": 0.5, "r²SCAN-D4": -12.3, "LC-ωPBE-D3(BJ)": 9.6, "ωB97M-V in C-PCM": 15.6}, "energy_without_thermal_terms_by_ωB97M-V_kJ_per_mol": -78.8, "centre": "Si2", "centre's_charge": 1.91, "centre's_neighbours": [{"atoms": "Si2–O5", "group": "O(Si), which leaves", "length_ang": 4.392, "bond_order": 0, "charge": -1.09, "hydrogen_bonds_accepted": 2}, {"atoms": "Si2–N1", "group": "NH₃", "length_ang": 1.964, "bond_order": 0.43, "charge": -0.76, "hydrogen_bonds_accepted": 0}, {"atoms": "Si2–N3", "group": "NH₃", "length_ang": 1.936, "bond_order": 0.46, "charge": -0.77, "hydrogen_bonds_accepted": 0}, {"atoms": "Si2–O4", "group": "O", "length_ang": 1.578, "bond_order": 0.98, "charge": -1.12, "hydrogen_bonds_accepted": 2}, {"atoms": "Si2–F7", "group": "F", "length_ang": 1.646, "bond_order": 0.57, "charge": -0.61, "hydrogen_bonds_accepted": 0}, {"atoms": "Si2–F8", "group": "F", "length_ang": 1.644, "bond_order": 0.57, "charge": -0.6, "hydrogen_bonds_accepted": 0}]}], "net_reaction": {"about": "That bond's reaction with the neutral reagent, between separate molecules in the continuum with no explicit water, each at 1 mol/L but for water, which is pure. Against eight measured equilibria, ωB97M-V's net reactions are 28 kJ/mol (109%) too favourable for the four in which HF replaces a borate's OH, and 6 (47%) off on average for the rest. Against the NBS tables (Wagman et al., J. Phys. Chem. Ref. Data 11, Suppl. 2, 1982), ωB97M-V in SMD hydrates a lone HF 14 kJ/mol (43%) too weakly, and a water 4 kJ/mol (16%) too strongly, which by itself makes the side with HF too high.", "smiles": "F + N[Si](N)(O)O[SiH3] >> N[Si](N)(O)F + O[SiH3]", "free_energy_at_25_C_kJ_per_mol": {"ωB97M-V": -36.8, "PBE0-D3(BJ)": -34.5, "r²SCAN-D4": -38.9, "LC-ωPBE-D3(BJ)": -34.2, "CCSD(T)": -34.3, "ωB97M-V in C-PCM": -33.5}, "energy_without_thermal_terms_by_ωB97M-V_kJ_per_mol": -30.0}, "other_saddles_or_held_points": {"about": "These are the structures' own B3LYP-D4 energies, with no thermal terms, above the reactants' complex. None is on the paths above.", "list": [{"between": ["intermediate 3", "an adduct"], "is_a_saddle": true, "energy_kJ_per_mol": -3.0, "changing_bonds_ang": ["O–H 1.23", "O–H 1.20"]}, {"between": ["the reactants' complex", "an adduct"], "is_a_saddle": true, "energy_kJ_per_mol": 40.7, "changing_bonds_ang": ["Si–F 2.37"]}, {"between": ["the products' complex", "an adduct"], "is_a_saddle": true, "energy_kJ_per_mol": 43.0, "changing_bonds_ang": ["Si–O 2.58"]}, {"between": ["intermediate 3", "an adduct"], "is_a_saddle": true, "energy_kJ_per_mol": 49.3, "changing_bonds_ang": ["Si–F 2.55", "N–H 1.08"]}, {"between": ["intermediate 1", "an adduct"], "is_a_saddle": true, "energy_kJ_per_mol": 49.7, "changing_bonds_ang": ["Si–F 2.27"]}, {"between": ["the products' complex", "an adduct"], "is_a_saddle": true, "energy_kJ_per_mol": 57.0, "changing_bonds_ang": ["Si–O 2.42"]}, {"between": ["the products' complex", "intermediate 1"], "is_a_saddle": true, "energy_kJ_per_mol": 67.1, "changing_bonds_ang": ["Si–O 2.27", "O–H 1.55", "O–H 1.04", "F–H 1.41", "N–H 1.08"]}]}, "starts_in_the_search": 9550, "series": ["Si–OSiH₃, with OH or NH₂ on the centre, in which what changes is the number of NH₂ groups on the centre", "Si(NH₂)₂(OH)–OSiH₃ with each etchant"], "structures_ang": {"the separate cluster": ["N 0.724 0.107 1.628", "Si -0.572 0.125 0.525", "N -0.948 1.754 0.217", "O -1.983 -0.631 0.955", "O -0.111 -0.798 -0.753", "Si 1.092 -1.103 -1.828", "H 1.263 -0.742 1.788", "H 0.705 0.691 2.461", "H -1.824 2.013 -0.232", "H -0.217 2.435 0.027", "H -2.483 -0.242 1.688", "H 0.589 -2.088 -2.815", "H 2.276 -1.665 -1.131", "H 1.488 0.143 -2.530"], "the reactants' complex": ["N 2.634 1.653 0.609", "Si 1.035 1.617 0.089", "N -0.045 0.775 1.291", "O 0.908 0.789 -1.280", "O 0.444 3.124 0.071", "Si -0.562 4.303 -0.487", "F -1.193 -0.170 -2.181", "F 0.746 -1.671 1.882", "N -0.409 -2.631 -1.503", "O -1.562 -2.559 1.124", "O 2.122 -2.252 -0.233", "O -2.511 -0.102 0.115", "H 3.217 0.819 0.592", "H 2.962 2.336 1.287", "H -1.008 0.604 0.916", "H -0.153 1.313 2.159", "H 0.029 0.420 -1.653", "H 0.160 5.594 -0.428", "H -1.768 4.361 0.372", "H -0.956 4.005 -1.884", "H 0.321 -0.187 1.564", "H -0.970 -2.848 -0.658", "H -0.523 -3.365 -2.207", "H -0.727 -1.698 -1.879", "H 0.588 -2.565 -1.202", "H -1.951 -3.180 1.757", "H -0.682 -2.273 1.507", "H 1.647 -2.050 0.624", "H 2.642 -3.049 -0.057", "H -2.332 -0.994 0.482", "H -2.104 -0.121 -0.788"], "saddle 1": ["N 1.728 0.276 -1.087", "Si 0.512 1.397 -0.684", "N -0.574 0.877 0.684", "O -0.398 2.173 -1.805", "O 1.337 2.603 0.058", "Si 1.501 4.227 0.258", "F -0.791 -0.387 -1.740", "F 0.073 -1.058 2.355", "N -0.179 -2.788 -0.774", "O -1.903 -2.457 1.485", "O 2.043 -1.879 0.841", "O -3.017 -0.608 -0.334", "H 1.527 -0.392 -1.828", "H 2.667 0.661 -1.185", "H -1.491 0.530 0.355", "H -0.769 1.679 1.296", "H -0.937 1.543 -2.315", "H 1.768 4.881 -1.046", "H 2.641 4.459 1.174", "H 0.264 4.796 0.848", "H -0.205 0.108 1.327", "H -0.901 -2.959 -0.050", "H -0.137 -3.566 -1.437", "H -0.411 -1.879 -1.262", "H 0.732 -2.670 -0.286", "H -2.303 -3.007 2.174", "H -1.159 -1.945 1.922", "H 1.349 -1.613 1.502", "H 2.063 -1.106 0.231", "H -2.753 -1.298 0.313", "H -2.279 -0.597 -0.991"], "intermediate 1": ["N 0.283 -0.913 -1.306", "Si 0.486 1.022 -0.888", "N 2.131 0.697 -0.423", "O -0.743 0.953 0.224", "O 0.041 1.298 -2.479", "Si -0.145 2.659 -3.382", "F 0.692 2.699 -0.582", "F -1.785 -1.235 1.345", "N -0.568 0.128 3.312", "O 0.437 -2.612 1.239", "O 1.946 -0.476 2.190", "O -2.642 -1.780 -1.096", "H 0.565 -1.544 -0.545", "H 0.834 -1.170 -2.129", "H 2.760 1.496 -0.370", "H 2.039 0.011 1.330", "H -1.118 0.094 0.519", "H 1.126 3.416 -3.504", "H -1.189 3.553 -2.822", "H -0.569 2.228 -4.737", "H 2.625 -0.100 -0.821", "H 0.426 0.030 2.985", "H -2.414 -1.589 -0.152", "H -0.665 -0.243 4.262", "H -1.171 -0.413 2.640", "H -0.464 -2.201 1.323", "H 0.341 -3.539 1.501", "H -0.697 -1.153 -1.518", "H 1.557 -1.337 1.918", "H -3.281 -1.095 -1.342", "H -0.841 1.115 3.307"], "saddle 2": ["N -1.646 2.385 1.658", "Si -1.160 1.154 0.159", "N -0.784 0.050 -1.256", "O -0.816 0.058 1.342", "O -0.094 2.305 -0.353", "Si 1.252 3.223 -0.271", "F -2.724 1.384 -0.319", "F -0.825 -2.468 1.036", "N 1.409 -3.104 -0.189", "O 2.129 0.060 1.358", "O -2.493 -2.661 -0.957", "O 1.640 -0.627 -1.231", "H -1.942 3.308 1.328", "H -2.413 2.010 2.222", "H -0.966 0.519 -2.147", "H 0.479 -0.294 -1.277", "H 2.076 -0.147 0.390", "H 0.984 4.508 -0.963", "H 1.611 3.500 1.143", "H 2.389 2.546 -0.939", "H -1.353 -0.804 -1.270", "H 0.511 -2.936 0.351", "H 1.626 -2.205 -0.710", "H 2.173 -3.332 0.453", "H 1.288 -3.880 -0.848", "H 1.190 0.090 1.618", "H -2.122 -3.309 -1.574", "H -0.787 -0.930 1.151", "H -1.862 -2.648 -0.187", "H -0.862 2.535 2.300", "H 2.093 -0.287 -2.016"], "intermediate 2": ["N 0.141 -0.121 3.153", "Si 0.396 0.291 1.276", "N 0.810 0.525 -0.593", "O -1.158 -0.103 0.996", "O 0.873 1.802 1.671", "Si 1.287 3.371 1.447", "F 0.437 -1.855 -1.947", "F 1.570 -0.863 1.295", "N -2.498 0.483 -1.190", "O 2.756 -2.516 -0.892", "O -1.183 -0.845 -3.715", "O -1.182 -2.835 -0.090", "H -0.160 -1.089 3.305", "H -0.578 0.478 3.572", "H 0.639 -0.350 -1.138", "H 0.264 1.269 -1.039", "H -1.647 0.135 0.108", "H 1.495 3.643 0.003", "H 0.201 4.238 1.961", "H 2.539 3.644 2.189", "H 1.795 0.766 -0.742", "H -2.572 1.490 -1.355", "H -1.315 -2.033 0.446", "H -2.130 0.063 -2.053", "H -3.454 0.137 -1.074", "H 1.895 -2.303 -1.336", "H 2.675 -2.074 -0.033", "H -1.745 -1.562 -4.044", "H -0.560 -1.280 -3.072", "H -0.583 -2.520 -0.813", "H 0.995 0.014 3.704"], "saddle 3": ["N 0.201 -0.878 2.214", "Si 0.417 0.382 0.794", "N 0.837 1.258 -0.865", "O -1.133 0.049 0.327", "O 0.377 1.759 1.726", "Si -0.781 2.815 2.215", "F 0.815 -1.564 -0.850", "F 2.036 0.019 0.875", "N -2.305 1.108 -1.893", "O 3.338 -1.354 -1.514", "O -1.023 -2.014 -2.653", "O 0.496 -3.470 0.860", "H -0.724 -0.801 2.647", "H 0.898 -0.749 2.953", "H 0.919 0.550 -1.603", "H 0.129 1.935 -1.166", "H -1.522 0.446 -0.513", "H -1.468 3.423 1.047", "H -1.791 2.135 3.064", "H -0.118 3.882 3.002", "H 1.731 1.755 -0.824", "H -2.515 2.106 -1.814", "H 1.350 -3.896 1.024", "H -1.793 0.983 -2.770", "H -3.203 0.632 -2.014", "H 2.382 -1.444 -1.259", "H 3.703 -0.775 -0.828", "H -1.870 -1.797 -2.237", "H -0.344 -1.824 -1.952", "H 0.667 -2.814 0.128", "H 0.295 -1.856 1.880"], "intermediate 3": ["N 1.823 0.767 -1.110", "Si 1.015 -0.627 -0.026", "N 0.301 -2.087 1.043", "O -0.559 -0.239 -0.608", "O 0.843 0.486 1.306", "Si 1.823 0.745 2.595", "F 1.278 -1.730 -1.304", "F 2.588 -1.038 0.550", "N -1.745 -1.832 -2.504", "O -0.846 2.708 1.104", "O -1.276 2.153 -1.642", "O -2.551 0.163 1.207", "H 2.827 0.867 -0.931", "H 1.396 1.680 -0.929", "H 1.000 -2.509 1.662", "H -0.473 -1.771 1.635", "H -0.936 -0.854 -1.307", "H 1.139 1.737 3.465", "H 2.045 -0.490 3.390", "H 3.142 1.310 2.209", "H -0.066 -2.841 0.455", "H -2.728 -1.595 -2.658", "H -1.837 -0.038 0.549", "H -1.281 -1.756 -3.413", "H -1.719 -2.822 -2.248", "H -1.089 2.713 0.155", "H -0.263 1.919 1.172", "H -1.020 1.253 -1.303", "H -2.212 2.075 -1.876", "H -2.335 1.073 1.471", "H 1.716 0.582 -2.111"], "saddle 4": ["N 0.520 -2.639 0.584", "Si 1.036 -1.338 -0.699", "N 1.622 0.141 -1.762", "O -0.547 -1.048 -1.004", "O 0.515 0.890 0.932", "Si 1.764 1.681 1.570", "F 2.360 -1.068 0.246", "F 1.600 -2.440 -1.769", "N -1.495 1.015 -2.400", "O -1.876 1.944 0.789", "O -0.600 -0.882 2.567", "O -2.788 -0.697 0.669", "H 1.297 -3.231 0.892", "H -0.216 -3.256 0.228", "H 1.345 1.011 -1.293", "H 2.640 0.169 -1.873", "H -0.859 -0.247 -1.562", "H 2.438 0.937 2.680", "H 2.833 1.990 0.567", "H 1.367 3.005 2.151", "H 1.216 0.156 -2.703", "H -1.352 0.983 -3.412", "H -2.054 -0.986 0.085", "H -2.506 1.032 -2.246", "H -1.138 1.917 -2.077", "H -2.037 2.373 1.642", "H -0.930 1.587 0.849", "H -1.496 -0.931 2.180", "H -0.160 -0.177 2.003", "H -2.628 0.273 0.738", "H 0.132 -2.166 1.428"], "the products' complex": ["N 2.249 -1.231 -2.261", "Si 0.874 -1.608 -0.909", "N -0.662 -2.145 0.138", "O 1.591 -0.787 0.233", "O -1.267 2.213 -0.587", "Si -1.101 2.312 -2.184", "F 1.184 -3.202 -1.174", "F -0.196 -0.972 -1.984", "N 0.853 1.717 0.968", "O 1.145 -1.301 2.835", "O -2.216 0.230 0.754", "O -0.945 0.594 3.129", "H 2.075 -1.671 -3.170", "H 2.329 -0.223 -2.430", "H -1.277 -2.805 -0.349", "H -0.381 -2.591 1.016", "H -1.904 1.011 0.173", "H -1.986 1.367 -2.935", "H 0.297 2.036 -2.646", "H -1.433 3.676 -2.712", "H -1.244 -1.322 0.388", "H 0.041 1.998 0.327", "H -1.544 0.597 3.890", "H 0.503 1.653 1.931", "H 1.607 2.406 0.922", "H 0.406 -0.686 3.028", "H 1.332 -1.142 1.870", "H 3.172 -1.547 -1.948", "H -3.181 0.206 0.685", "H -1.519 0.453 2.333", "H 1.199 0.761 0.668"]}, "run_times": ["search by a learned potential (OrbMol-v2) plus a model of solvation (31 atoms): 823 s on 32 vCPUs (AMD EPYC).", "convergence of saddles, with the descents to their ends, by B3LYP-D4 in C-PCM water, in PySCF, 12 runs (31 atoms): 480 to 1,133 s each on 8 vCPUs (AMD EPYC, Intel Xeon).", "relaxation of the lowest candidates by B3LYP-D4 in C-PCM water, in PySCF, 6 runs (31 atoms): 80 to 820 s each on 8 vCPUs (AMD EPYC, Intel Xeon).", "vibrations by B3LYP-D4 in C-PCM water, in PySCF, 9 runs (31 atoms): 538 to 1,008 s each on 32 vCPUs (AMD EPYC, Intel Xeon).", "def2-TZVPD single points in PySCF, in four functionals in SMD water, and in ωB97M-V also in C-PCM and a vacuum, 12 runs (31 atoms): 516 to 824 s each on 8 vCPUs (AMD EPYC, Intel Xeon).", "search by a learned potential (OrbMol-v2) plus a model of solvation, 2 runs (14 to 17 atoms): 141 to 483 s each on 16 vCPUs (AMD EPYC).", "relaxation of the lowest candidates by B3LYP-D4 in C-PCM water, in PySCF, 5 runs (2 to 17 atoms): 12 to 174 s each on 4 vCPUs (AMD EPYC).", "vibrations by B3LYP-D4 in C-PCM water, in PySCF, 2 runs (14 to 17 atoms): 98 to 161 s each on 16 vCPUs (AMD EPYC, Intel Xeon).", "search by a learned potential (OrbMol-v2) plus a model of solvation, 3 runs (2 to 10 atoms): 11 to 41 s each on 4 vCPUs (AMD EPYC).", "vibrations by B3LYP-D4 in C-PCM water, in PySCF, 3 runs (2 to 10 atoms): 7 to 106 s each on 4 vCPUs (AMD EPYC).", "ωB97M-V/def2-QZVPPD single point in SMD water, in PySCF, 9 runs (31 atoms): 293 to 547 s each on 16 vCPUs (AMD EPYC, Intel Xeon).", "def2-TZVPD single points in PySCF, in four functionals in SMD water, and in ωB97M-V also in C-PCM and a vacuum, 5 runs (2 to 17 atoms): 11 to 171 s each on 4 vCPUs (AMD EPYC).", "ωB97M-V/def2-QZVPPD single point in SMD water, in PySCF, 2 runs (14 to 17 atoms): 137 to 204 s each on 4 vCPUs (AMD EPYC, Intel Xeon)."]}